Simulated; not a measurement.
{"step": "Si2Cl6* → 2 SiCl3*", "covered_by": "PF3*, 2 in the cell, or 1.9 a nm²", "face": "δ-Ni₂Si(100)", "about": "Part of a network of reactions for the thermal atomic layer deposition of Ni2Si on itself. The slab was cut from the crystal at rev-vdW-DF2's lattice (a = 5.016, b = 3.715, c = 7.040 Å), and is 6.9 Å thick, with its lowest 44% of atoms held and Ni outermost. In rev-vdW-DF2 it had the lowest surface energy, by only 1 to 3%, of 57 endings of 9 low-index faces that aren't polar, each in its smallest cell, at chemical potentials midway between those of the film's equilibria with its two neighbouring solids. In rev-vdW-DF2's tests of this slab with Cl, CO and an adatom, a finer k-mesh than the energies' moved an energy of adsorption by up to 0.007 eV (0.5%), a wider cell (where the site was the same) by 0.009 eV (0.7%), and more held layers by 0.07 eV (5.0%), where the percentages are of those energies' mean size. The film is taken to be this form of the crystal, though it may grow in another, or be amorphous.", "method": "Plane-wave PAW DFT in our DFT code. rev-vdW-DF2 made the structures and vibrations, from starts that learned potentials proposed, and r²SCAN+rVV10, optB88-vdW and RPBE are single points on those structures. optB88-vdW is close kin to rev-vdW-DF2, so their agreement shows little. RPBE has no dispersion, so it binds large fragments too weakly, to the slab and to each other. A star marks what is adsorbed. Energies are electronic, with no zero-point energy unless they say so. PET-MAD ran with D3 dispersion. The slab is Ni48Si24, with its lowest 32 atoms held, in a cell of 1.05 nm² by 25 Å, with a dipole correction. Its k-mesh is 2×2 shifted for structures and 3×3 for energies, which are extrapolated from a Gaussian smearing of 0.2 eV. Each energy had a search for lower electronic states. rev-vdW-DF2's also tested for a magnet, and the other methods have spin only where it found one. In a bond or a structure the slab's atoms are marked (s) and the layer's (l), and z is from the slab's highest atom under the layer alone. Atoms count as bonded within 1.22 times the sum of their covalent radii plus 0.1 Å, and hollows of different stacking aren't told apart. Wavenumbers are with the slab held still, so by the reduced mass the stretch of a bond to one of its atoms is too low, by up to about half where that atom is much the lighter. The layer is held still too, so the stretch of a heavy atom's bond to one of its light atoms can be several times too low. The layer's copies are spectators, and whatever the equation names is added to them. Every structure has that same count, which stay whole on the slab but are arranged anew, and its energy is taken against the layer alone, as its own search arranged it, which needn't be the lowest way. What is added can squeeze the spectators into the rest of a small cell, which can cost more than on a wide face at this coverage. Only a metal atom that is added, bare or in a complex, may bond to spectators, and not if one of its ligands is their like. Any other bond to one counts as another species, and so as another step. Whether such a layer would form, or last at a process's temperature, isn't tested here. Each reactant and product is at its lowest found, in a cell of its own with the whole layer. But Si2Cl6* was sought by landing the free molecule, so a lower form may lie behind a barrier. A path may pass through such a form, and the values still count from the given one.", "the_layer_alone_in_rev-vdW-DF2": {"copies_by_their_bonds": {"P to 1 Ni": 2}}, "search": "The learned potential PET-MAD began 36 scans and 80 guesses with the bonds half made, tried tops in 64 further arrangements of the spectators, and refined the lowest. DFT tried 4 of its lowest paths, and a lower one may exist. Moves between sites, of the spectators too, are taken to be faster than the step.", "known_errors": ["Against 15 barriers of small molecules on Ru, Rh, Ir and NiAl, derived from measurements (three are those of functionals that match molecular beams, one of them RPBE), the mean absolute error was 0.41 eV (46% of the mean size) in rev-vdW-DF2, 0.50 (55%) in r²SCAN+rVV10, 0.35 (39%) in optB88-vdW and 0.16 (18%) in RPBE. On average rev-vdW-DF2 put the 7 from the gas 0.56 eV (77%) too low, the 5 splittings on the surface 0.29 eV (31%) too low and the 3 recombinations 0.28 eV (22%) too high. In rev-vdW-DF2, 29 differences between them of over 0.2 eV (0.87 on average) were 58% off, and 86% had the right sign. So rev-vdW-DF2 missed our pass mark (0.2 eV and 25%, with differences under 50% off and 85% right in sign). RPBE met it. Trends between faces are barely tested. No measured case had a halogen, a precursor or a large ligand, or was on Mo or a silicide.", "That check is of clean faces. Among spectators only two values were checked, water's binding among O on Ru and CO's barrier to burning among O on Rh (with 0.44 of a layer, against the measured 0.5), and the mean absolute error was 0.18 eV (20% of the mean size) in rev-vdW-DF2, 0.33 (37%) in r²SCAN+rVV10, 0.18 (21%) in optB88-vdW and 0.27 (30%) in RPBE. These are too few for a pass.", "A lower arrangement may exist. A fragment that is no step's reactant has seldom had such a start.", "Of 161 random states and tops on covered faces, a search twice as long from another seed found one lower by over 0.1 eV for 29 (18%), by 1.12 eV at most, and only a higher one for 25. It found one for 1 of the 2 that had none.", "In 14 random cases with no spin in the narrower cells, VASP's r²SCAN+rVV10 gave the saddles' heights over their two ends within 0.008 eV of this program's on average (1.0% of their mean size), and 0.04 eV at worst."], "outcome": "On the lowest proposed path DFT couldn't converge this step's saddle, so the barrier is only an estimate, which may be too high or too low. The top is no stationary point: DFT relaxed it with its reacting coordinates held where PET-MAD's path was highest, and with springs on any other bond within the adsorbate that was about to part. Its distances from the slab were held too, as a first relaxation slid away from that point or was otherwise unsound. ", "reaction_energy_eV": {"covered": {"rev-vdW-DF2": -2.13, "r²SCAN+rVV10": -2.26, "optB88-vdW": -2.04, "RPBE": -1.94, "range": "0.32 eV, 15% of their mean size (0.22 eV without RPBE)", "signs": "agree"}, "clean": {"rev-vdW-DF2": -2.08, "r²SCAN+rVV10": -2.19, "optB88-vdW": -1.97, "RPBE": -1.87}}, "in_rev-vdW-DF2": {"apart": {"Si2Cl6*": "Cl to 1 Ni (×3)", "SiCl3*": "Si to 1 Ni; Cl to 1 Ni"}, "at_the_top": {"bonds_to_the_slab_Å": {"Cl1–Ni(s)": [2.22], "Si2–Ni(s)": [2.37], "Cl3–Ni(s)": [2.34], "Si5–Ni(s)": [2.19, 2.75], "Cl6–Ni(s)": [2.4]}, "own_bonds_Å": {"Cl1–Si2": 2.3, "Si2–Cl3": 2.17, "Si2–Cl4": 2.08, "Si5–Cl6": 2.16, "Si5–Cl7": 2.06, "Si5–Cl8": 2.12}, "bader_charge_e": -0.36, "bader_charges_e": {"Si2": 1.61, "Cl3": -0.62, "Cl4": -0.69, "Si5": 1.94, "Cl6": -0.66, "Cl7": -0.69, "Cl8": -0.69}, "work_function_eV": {"the_layer_alone": 5.33, "with_it": 5.56}, "wavenumbers_cm-1": "119i 43 46 69 78 82 95 100 127 131 150 157 160 176 188 205 234 261 294 392 404 424 493 528", "to_the_nearest_spectators_Å": ["Cl6–F(l) 2.87", "Cl1–P(l) 3.33"]}}, "notes": ["The clean face's top is no saddle.", "In RPBE the reactant lies above the free molecule at this structure, so barriers and rates from that state mean little there."], "doubts": ["The barrier to getting through the layer from the gas has no estimate here, and may be what limits this step."], "run_times": ["a search for a fragment's layers with the learned potential PET-MAD (120 atoms): 4,139 s on 16 vCPUs (AMD EPYC).", "anneals by molecular dynamics, and relaxations with a learned potential, and not DFT (80 atoms): 121 s on one shared H100.", "relaxations with a learned potential, and not DFT (80 atoms): 2 s on one shared H100.", "rev-vdW-DF2 relaxation of a slab in our DFT code, 5 runs (80 atoms): 79 to 197 s each on 16 vCPUs (AMD EPYC, Intel Xeon).", "rev-vdW-DF2 single point on a slab in our DFT code, with a search for lower electronic states, 4 runs (80 to 88 atoms): 28 to 600 s each on 16 vCPUs (AMD EPYC, Intel Xeon).", "a search for a fragment's poses with the learned potential PET-MAD (80 atoms): 563 s on 16 vCPUs (AMD EPYC).", "a search for a step's saddles with the learned potential PET-MAD, 2 runs (80 to 88 atoms): 3,583 to 3,646 s each on 16 vCPUs (AMD EPYC, Intel Xeon).", "a search for a fragment's poses among spectators with the learned potential PET-MAD (88 atoms): 377 s on 16 vCPUs (AMD EPYC).", "rev-vdW-DF2 search for a saddle and its ends in our DFT code, with the learned potential PET-MAD choosing the steps, 2 runs (88 atoms): 782 to 6,294 s each on 16 vCPUs (AMD EPYC).", "r²SCAN+rVV10 single point on a slab in our DFT code, with a search for lower electronic states, 2 runs (80 to 88 atoms): 133 to 338 s each on 16 vCPUs (AMD EPYC, Intel Xeon).", "optB88-vdW single point on a slab in our DFT code, with a search for lower electronic states, 2 runs (80 to 88 atoms): 50 to 78 s each on 16 vCPUs (AMD EPYC, Intel Xeon).", "RPBE single point on a slab in our DFT code, with a search for lower electronic states, 2 runs (80 to 88 atoms): 100 to 109 s each on 16 vCPUs (Intel Xeon).", "rev-vdW-DF2 relaxation of a held top in our DFT code, with the learned potential PET-MAD choosing the steps (88 atoms): 76 s on 16 vCPUs (AMD EPYC).", "rev-vdW-DF2 force constants of an adsorbate by finite differences in our DFT code, 2 runs (88 atoms): 292 to 406 s each on 16 vCPUs (AMD EPYC)."]}